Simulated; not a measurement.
{"formula": "Sr3PtZn", "space_group": "P2_1/m", "property": "electric field gradients and quadrupole couplings", "method": {"name": "r²SCAN", "program": "dft", "known_error": "These runs use's own PAW data, which differ from the ground state's."}, "notes": ["The gradients are for atoms at rest. Vzz is the tensor's principal value of largest size. A coupling is the size of eQVzz/h, for the isotope's tabulated quadrupole moment Q (Stone, IAEA, INDC(NDS)-0833, 2021). A site's number counts its element's sites in the structure's order.", "Spin–orbit coupling is left out, which can move the gradients at and beside Pt. In our tests it moved some heavy elements' by next to nothing, and Bi's in Bi₂Se₃ by over half.", "We haven't compared a gradient at Pt with measurement, so the known error doesn't cover it."], "caution": "Some of these results are doubtful; see the notes after them.", "values": {"sites": {"Sr1": {"Vzz_1e21_V_per_m2": 3.54, "asymmetry": 0.0, "isotope": "87Sr", "quadrupole_coupling_size_MHz": 26.1, "highest_NQR_line_MHz": 4.35}, "Sr2": {"Vzz_1e21_V_per_m2": 3.59, "asymmetry": 0.31, "isotope": "87Sr", "quadrupole_coupling_size_MHz": 26.5, "highest_NQR_line_MHz": 4.38}, "Sr3": {"Vzz_1e21_V_per_m2": 7.11, "asymmetry": 0.27, "isotope": "87Sr", "quadrupole_coupling_size_MHz": 52.4, "highest_NQR_line_MHz": 8.69}, "Pt": {"Vzz_1e21_V_per_m2": -13.3, "asymmetry": 0.83, "Vzz_axis": "at 17° to its shortest bond (to Zn)"}, "Zn": {"Vzz_1e21_V_per_m2": -4.89, "asymmetry": 0.05, "isotope": "67Zn", "quadrupole_coupling_size_MHz": 14.4, "highest_NQR_line_MHz": 4.32}}}, "structure": {"cell": {"a": 7.415, "b": 4.293, "c": 11.083, "beta": 103.94}, "sites": [["Sr", "2e", 0.2171, 0.25, 0.0675], ["Sr", "2e", 0.2495, 0.25, 0.4343], ["Sr", "2e", 0.7681, 0.25, 0.238], ["Pt", "2e", 0.9217, 0.25, 0.7789], ["Zn", "2e", 0.5668, 0.25, 0.7231]], "relaxed_in": "r²SCAN", "starting_structure": "a calculated one from the Alexandria database"}, "ground_state": {"method": "r²SCAN", "program": "dft", "energy_above_hull_meV_per_atom": 48, "magnetic_order": "none"}, "notes_on_the_results": {"notes": ["By Löwdin's projections in the DFT code, Pt's d orbitals hold 9.24 electrons, and dxy + dx²−y² − (dxz + dyz)/2 − dz² is +0.01, with z along the axis of Vzz. These counts move charge from anions to cations, so they compare only between sites with like neighbours, and to about 0.03 electron. A positive imbalance makes Vzz more positive, but uneven p orbitals, which aren't counted, often outweigh it.", "The gradient at Pt is what is left of large parts that cancel.", "At Sr1, Sr2, Sr3 and Zn, a coarser mesh of k-points may change the gradient by up to a quarter, or by 0.04 × 10²¹ V/m² where it is small.", "Where the asymmetry is near 1, Vzz's sign and axis say little."]}, "run_times": {"this_property": ["r²SCAN single point with electric field gradients (10 atoms, 1,144 k-points): 33 s on 16 vCPUs (Intel Xeon).", "r²SCAN single point with electric field gradients on a coarser k-mesh as a check (10 atoms, 560 k-points): 2.0 min on 4 vCPUs (Intel Xeon).", "r²SCAN single point (10 atoms, 294 k-points): 26 s on 16 vCPUs (AMD EPYC).", "Together these used 24 vCPU-minutes."]}}